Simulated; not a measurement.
{"formula": "ZnPt3O6", "space_group": "Cmmm", "property": "effective masses", "method": {"name": "r²SCAN without spin–orbit coupling or phonons, as the bare bands' conductivity masses, averaged over each edge's carriers at 300 K", "program": "The DFT code and BoltzTraP2 26.3.1"}, "notes": ["A carrier's mass is the harmonic mean over directions.", "The distance to the next band is the least at one k-point, among the states within 0.1 eV of the edge.", "Spin–orbit coupling on its heavy atoms can change the masses markedly.", "Coordinates of k are in the reciprocal axes of the conventional cell.", "The remaining notes are on the crystal's structure and ground state.", "The gap of an oxide of Zn, Cd, In or tetravalent Sn in r²SCAN is often half the real one."], "caution": "Some of these results are doubtful; see the notes after them.", "values": {"electron_mass_mₑ": 2.3, "electron_masses_by_direction_mₑ": {"along c": 1.4, "along b": 3.2, "along a": 3.2}, "electron_density_of_states_mass_mₑ": 4.7, "effective_density_of_conduction_states_at_300_K_per_cm3": 2.5e+20, "conduction_bottom_at": "near k = (0, 0.56, 0.5)", "distance_to_the_next_conduction_band_eV": 0.05, "hole_mass_mₑ": 0.79, "hole_masses_by_direction_mₑ": {"along c": 0.27, "along b": 29, "along a": 30}, "hole_density_of_states_mass_mₑ": 4.4, "effective_density_of_valence_states_at_300_K_per_cm3": 2.3e+20, "valence_top_at": "zone-boundary point k = (0, 1, 0.5)", "distance_to_the_next_valence_band_eV": 1.19}, "structure": {"cell": {"a": 7.112, "b": 9.937, "c": 3.174}, "sites": [["Zn", "2a", 0, 0, 0], ["Pt", "2b", 0.5, 0, 0], ["Pt", "4f", 0.25, 0.25, 0.5], ["O", "4j", 0, 0.1492, 0.5], ["O", "8p", 0.2109, 0.3722, 0]], "relaxed_in": "r²SCAN", "starting_structure": "a calculated one from the Materials Project"}, "ground_state": {"method": "r²SCAN", "program": "dft", "energy_above_hull_meV_per_atom": 0, "magnetic_order": "none"}, "notes_on_the_results": {"notes": ["HSE06 puts the conduction bottom at zone-boundary point k = (0, 0, 0.5), so the electrons' masses may differ from these.", "The gap of these bands, 0.55 eV, is well under HSE06's with spin–orbit coupling, 1.11, so a light band's mass is probably too light."], "on_the_method": {"known_error": "These bands' gap is far from HSE06's, which our tests don't cover, and a light band's mass can then be off by a factor of two or more."}}, "run_times": {"this_property": ["r²SCAN single point with band energies, 3 runs (10 atoms, 240 k-points): from 5 s (bands at 1 k-point) to 11 s (bands at 118 k-points) on 4 vCPUs (AMD EPYC), summing to 23 s.", "r²SCAN single point with band energies, 4 runs (10 atoms, 240 k-points): from 5 s (bands at 320 k-points) to 15 s (bands at 270 k-points) on 16 vCPUs, summing to 34 s.", "BoltzTraP2, band interpolation and Boltzmann transport (10 atoms, 4 bands, 688 irreducible k-points): 22 s on 4 vCPUs (AMD EPYC).", "Together these used 12 vCPU-minutes."]}}